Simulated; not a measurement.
{"formula": "ZrSiO4", "space_group": "I4_1/a", "property": "shifts of the vibrations at Γ with pressure", "method": {"name": "harmonic modes at Γ, from force constants by perturbation theory in r²SCAN, in cells with 2% less and more volume, with the shape and atoms relaxed", "program": "The DFT code, with our own scripts for the modes and their slopes", "known_error": "In our tests on 14 insulators without moments, half of 62 measured slopes, all under 10 cm⁻¹ per GPa, were met within 0.4, and nine in ten within 1.1."}, "notes": ["A Grüneisen parameter is −d ln ν/d ln V, and a slope is that times the frequency over the bulk modulus, both at zero pressure and 0 K.", "Polar modes are taken at their transverse frequencies.", "In our tests, two codes' Grüneisen parameters differed by up to 0.15 for lines above 170 cm⁻¹, and mostly by up to 0.4 for those from 90 to 150, and none under 90 was compared.", "The remaining notes are on the crystal's structure and ground state.", "The measured crystal that matches it was made under high pressure, and may be only metastable at normal pressure.", "A real form can lie above another if it is made at high pressure or temperature. DFT can also misrank two forms, as r²SCAN puts rutile above anatase, and hcp Co above bcc.", "The gap in r²SCAN is typically 20 to 30% too narrow, by our tests."], "values": {"highest_mode_slope_cm-1_per_GPa": 4.4, "highest_mode_gruneisen_parameter": 1.2, "least_gruneisen_parameter_of_modes_from_50_cm-1": -0.47, "modes": [{"frequency_cm-1": 200, "symmetry": "Eg", "allowed_in": "Raman", "gruneisen_parameter": 1.73, "slope_cm-1_per_GPa": 1.4, "kinetic_energy_and_motion": "Zr 88%"}, {"frequency_cm-1": 237, "symmetry": "Bg", "allowed_in": "Raman", "gruneisen_parameter": 0.98, "slope_cm-1_per_GPa": 0.9, "kinetic_energy_and_motion": "Zr 71%, Si 20%"}, {"frequency_cm-1": 241, "symmetry": "Eu", "allowed_in": "infrared", "gruneisen_parameter": 0.52, "slope_cm-1_per_GPa": 0.5, "kinetic_energy_and_motion": "O 76%, Zr 24%"}, {"frequency_cm-1": 264, "symmetry": "Au", "allowed_in": "infrared", "gruneisen_parameter": 3.27, "slope_cm-1_per_GPa": 3.6, "kinetic_energy_and_motion": "Zr 49%, O 27%, Si 24%; stretches Zr–O"}, {"frequency_cm-1": 293, "symmetry": "Eg", "allowed_in": "Raman", "gruneisen_parameter": 1.11, "slope_cm-1_per_GPa": 1.4, "kinetic_energy_and_motion": "O 78%, Si 16%"}, {"frequency_cm-1": 323, "symmetry": "Ag", "allowed_in": "Raman", "gruneisen_parameter": 0.86, "slope_cm-1_per_GPa": 1.1, "kinetic_energy_and_motion": "O 100%; turns SiO₄ groups"}, {"frequency_cm-1": 346, "symmetry": "Bg", "allowed_in": "Raman", "gruneisen_parameter": 2.48, "slope_cm-1_per_GPa": 3.5, "kinetic_energy_and_motion": "O 43%, Si 33%, Zr 24%; shifts SiO₄ groups"}, {"frequency_cm-1": 360, "symmetry": "Eu", "allowed_in": "infrared", "gruneisen_parameter": 1.68, "slope_cm-1_per_GPa": 2.5, "kinetic_energy_and_motion": "O 64%, Zr 22%; stretches Zr–O"}, {"frequency_cm-1": 361, "symmetry": "Au", "allowed_in": "infrared", "gruneisen_parameter": -0.47, "slope_cm-1_per_GPa": -0.7, "kinetic_energy_and_motion": "O 77%, Si 22%; bends SiO₄ groups"}, {"frequency_cm-1": 392, "symmetry": "Bu", "allowed_in": "neither Raman nor infrared", "gruneisen_parameter": 0.79, "slope_cm-1_per_GPa": 1.3, "kinetic_energy_and_motion": "O 100%; turns SiO₄ groups"}, {"frequency_cm-1": 402, "symmetry": "Ag", "allowed_in": "Raman", "gruneisen_parameter": 0.91, "slope_cm-1_per_GPa": 1.5, "kinetic_energy_and_motion": "O 100%; bends SiO₄ groups"}, {"frequency_cm-1": 451, "symmetry": "Eg", "allowed_in": "Raman", "gruneisen_parameter": 1.46, "slope_cm-1_per_GPa": 2.7, "kinetic_energy_and_motion": "O 76%, Si 19%; stretches Zr–O"}, {"frequency_cm-1": 461, "symmetry": "Bg", "allowed_in": "Raman", "gruneisen_parameter": 0.75, "slope_cm-1_per_GPa": 1.4, "kinetic_energy_and_motion": "O 97%; bends SiO₄ groups"}, {"frequency_cm-1": 496, "symmetry": "Eu", "allowed_in": "infrared", "gruneisen_parameter": 0.67, "slope_cm-1_per_GPa": 1.4, "kinetic_energy_and_motion": "O 68%, Si 27%; bends SiO₄ groups"}, {"frequency_cm-1": 552, "symmetry": "Eg", "allowed_in": "Raman", "gruneisen_parameter": 0.9, "slope_cm-1_per_GPa": 2.0, "kinetic_energy_and_motion": "O 74%, Si 25%; bends SiO₄ groups"}, {"frequency_cm-1": 597, "symmetry": "Au", "allowed_in": "infrared", "gruneisen_parameter": 0.96, "slope_cm-1_per_GPa": 2.4, "kinetic_energy_and_motion": "O 87%; bends SiO₄ groups"}, {"frequency_cm-1": 604, "symmetry": "Bg", "allowed_in": "Raman", "gruneisen_parameter": 0.79, "slope_cm-1_per_GPa": 2.0, "kinetic_energy_and_motion": "O 89%; bends SiO₄ groups"}, {"frequency_cm-1": 625, "symmetry": "Bu", "allowed_in": "neither Raman nor infrared", "gruneisen_parameter": 1.43, "slope_cm-1_per_GPa": 3.7, "kinetic_energy_and_motion": "O 100%; bends SiO₄ groups"}, {"frequency_cm-1": 794, "symmetry": "Au", "allowed_in": "infrared", "gruneisen_parameter": 1.41, "slope_cm-1_per_GPa": 4.6, "kinetic_energy_and_motion": "O 74%, Si 26%; stretches Si–O antisymmetrically"}, {"frequency_cm-1": 836, "symmetry": "Bu", "allowed_in": "neither Raman nor infrared", "gruneisen_parameter": 1.0, "slope_cm-1_per_GPa": 3.5, "kinetic_energy_and_motion": "O 100%; stretches Si–O symmetrically"}, {"frequency_cm-1": 845, "symmetry": "Bg", "allowed_in": "Raman", "gruneisen_parameter": 1.16, "slope_cm-1_per_GPa": 4.0, "kinetic_energy_and_motion": "O 63%, Si 36%; stretches Si–O antisymmetrically"}, {"frequency_cm-1": 847, "symmetry": "Eu", "allowed_in": "infrared", "gruneisen_parameter": 1.21, "slope_cm-1_per_GPa": 4.2, "kinetic_energy_and_motion": "O 57%, Si 43%; stretches Si–O antisymmetrically"}, {"frequency_cm-1": 862, "symmetry": "Ag", "allowed_in": "Raman", "gruneisen_parameter": 1.03, "slope_cm-1_per_GPa": 3.6, "kinetic_energy_and_motion": "O 100%; stretches Si–O symmetrically"}, {"frequency_cm-1": 890, "symmetry": "Eg", "allowed_in": "Raman", "gruneisen_parameter": 1.2, "slope_cm-1_per_GPa": 4.4, "kinetic_energy_and_motion": "O 67%, Si 33%; stretches Si–O antisymmetrically"}], "bulk_modulus_GPa": 243, "percent_change_of_axes_for_1_percent_of_volume": {"a": 0.25, "c": 0.49}}, "measured": ["Measured on ZrSiO4 (zircon, I41/amd): bulk modulus 227 GPa (single crystal, 298 K, assumed K' of 6.5; data considered anomalous, high-pressure X-ray diffraction).", "Measured on ZrSiO4 (phase not stated): bulk modulus 228 GPa."], "structure": {"origin_choice": 2, "cell": {"a": 4.739, "c": 10.534}, "sites": [["Zr", "4a", 0, 0.25, 0.125], ["Si", "4b", 0, 0.25, 0.625], ["O", "16f", 0.1569, 0.0087, 0.2977]], "relaxed_in": "r²SCAN", "starting_structure": "a measured one from the Crystallography Open Database"}, "ground_state": {"method": "r²SCAN", "program": "dft", "energy_above_hull_meV_per_atom": 69, "magnetic_order": "none"}, "notes_on_the_results": {"notes": ["A separate calculation of its harmonic spectrum, by frozen waves, found no imaginary mode at its own wavevectors.", "The remaining notes are on the crystal's structure and ground state.", "The crystal lies 69 meV per atom above another structure of this formula, a measured one (COD 9005518) in space group I4_1/amd."]}, "run_times": {"this_property": ["r²SCAN relaxation in a fixed cell, 3 runs (12 atoms, 432 k-points): from 7 s (1 step) to 15 s (3 steps) on 4 vCPUs, summing to 33 s.", "r²SCAN relaxation in a fixed cell, 2 runs (12 atoms, 432 k-points): 7 s (3 steps) and 8 s (2 steps) on 16 vCPUs (AMD EPYC).", "r²SCAN DFPT Γ-point phonons with their ground state, 3 runs (12 atoms, 75 k-points): 11 to 13 s each on 16 vCPUs (AMD EPYC), summing to 37 s.", "Together these used 16 vCPU-minutes."]}}